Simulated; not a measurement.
{"property": "adsorption energy", "adsorbate": "C4F6", "adsorbate_name": "hexafluorobutadiene", "adsorbate_formula": "C4F6", "surface": "bare Cu(111)", "series": ["Adsorption of the fluorocarbons on bare Cu(111), changing the carbon frame", "Adsorption of C4F6 on the close-packed faces of bare metals, changing the metal", "Adsorption of C4F6 on the metals, nitrides and oxides that meet in selective deposition, changing the surface"], "definition": "The energy of the slab with one adsorbate, less those of the relaxed clean slab and the free adsorbate, so that a negative one means binding. It has no zero-point, thermal or spin–orbit term.", "method": "Plane-wave PAW DFT, with a dipole correction and Gaussian smearing of 0.2 eV, extrapolated to none. r²SCAN+rVV10 relaxed the slabs at a cutoff of 570 eV with a shifted 2×2 mesh, and their energies are single points with a shifted 4×4 mesh. rev-vdW-DF2 and vdW-DF2 each relaxed the lowest structure and its references again, with no search of its own (so a looser form may be lower in it) and with the slab scaled to its own lattice, at 510 eV (570 for vdW-DF2). The free adsorbate is in a box, at Γ with 0.01 eV of smearing, relaxed from a conformer that the learned potential OrbMol chose. The DFT code's cutoffs are the middle of a smooth edge, and its single points have its search for lower electronic states. The slab's runs have no spin.", "slab": "The slab was cut from the bulk crystal, with 4 atomic layers. The lowest 2 are held at the bulk's places. Its cell has 64 Cu, and one adsorbate on one side, which is 1.14 per nm².", "search": "The learned potential PET-MAD with D3 and another learned potential proposed poses from 240 starts and 58 further moves. DFT took a few steps in 10 trials, and went on to relax 4. The search was for the whole molecule, and didn't look for its reactions, whose products may lie much lower. Starts were put in contact, so a barrier may lie between the gas and a structure here.", "known_errors": "Against 16 measured energies of NH₃ and small organic molecules on Cu, Ag, Au and Pt, r²SCAN+rVV10 failed our check. It missed them by 0.22 eV on average (31% of their mean), always binding too strongly, and changes between like cases by 0.22 eV (42%). The other methods' errors in the energies were 11% in rev-vdW-DF2, 34% in vdW-DF2 and 55% in RPBE (4 cases). None of those adsorbates had F. Against the RPA on its own structures, on Cu, Ru, Mo and TiN, r²SCAN+rVV10 bound molecules more strongly by 0.42 eV on average (44%, in 38 cases), and atoms and radicals by 0.45 eV (12%, in 17). rev-vdW-DF2 did so by 21% and 13%. In 70 random cases, two searches that were at least as thorough as this one differed by over 0.05 eV in five (by up to 1.2 eV, or about 50%), and in a sixth only one of them found a minimum with the molecule whole. So a lower structure is missed in a few per cent or more. In 25 cases, 1.3 to 2 times the area moved the energy by 0.02 eV on average (1%), and 0.19 at most. On ten metallic faces two more held layers moved CO's and O's energies by 0.06 eV on average (2%), and by 0.13 at most.", "adsorption_energy_eV": {"r²SCAN+rVV10": -0.68, "rev-vdW-DF2": -0.22, "vdW-DF2": 0.15}, "agreement": "The functionals disagree on the sign, which is negative only in r²SCAN+rVV10 and rev-vdW-DF2. They span 0.83 eV, or 122% of r²SCAN+rVV10's value.", "in_r²SCAN+rVV10": {"geometry": {"about": "A bond here is a distance within 0.4 Å of the sum of two covalent radii, or 0.3 Å with H.", "binding": "4 of its C are each bonded to 1 Cu of the surface.", "bonds_to_the_surface": {"adsorbate C (which had bonds to 1 C and 2 F) to surface Cu": {"ang": [2.02, 2.03], "bond_index_ICOBI": [0.38, 0.38]}, "adsorbate C (which had bonds to 2 C and 1 F) to surface Cu": {"ang": [2.42, 2.44], "bond_index_ICOBI": [0.07, 0.07]}}, "height_of_its_lowest_C_over_the_outermost_Cu_ang": 2.09, "its_most_changed_bonds_free_and_adsorbed_ang": {"C–C": [[1.333, 1.499], [1.333, 1.498], [1.437, 1.365]], "C–F": [[1.312, 1.385], [1.312, 1.383], [1.308, 1.363], [1.309, 1.363]]}, "largest_move_in_the_slab_but_for_H_ang": {"Cu": 0.16}, "shortest_distance_to_its_periodic_images_ang": 4.45}, "parts_of_the_energy_eV": {"straining_the_slab": 0.15, "straining_the_adsorbate": 2.8, "between_its_periodic_images_without_the_slab": 0.0, "joining_the_two_in_those_shapes": -3.63}, "rVV10's_term_within_the_whole_eV": -0.62, "bader_charges_e": {"net_on_the_adsorbate's_atoms": -0.85, "at_its_closest_bonds_before_and_after": {"adsorbate C (which had bonds to 1 C and 2 F)": [1.26, 1.04], "adsorbate C (which had bonds to 2 C and 1 F)": [0.71, 0.54], "surface Cu": [-0.03, 0.11]}}, "dipole_of_the_free_adsorbate_debye": 1.0, "work_function_clean_and_covered_eV": [4.93, 5.39], "d_band_centre_of_the_clean_site_from_the_fermi_level_eV": {"Cu": -2.61}, "other_relaxed_structures": [{"binding": "2 of its C are each bonded to 1 Cu of the surface.", "closest_bonds": ["adsorbate C (which had bonds to 1 C and 2 F) to surface Cu, 2.00 Å", "adsorbate C (which had bonds to 1 C and 2 F) to surface Cu, 2.00 Å"], "energy_from_the_same_zero_eV": -0.67}, {"binding": "No atom of it is within bonding distance of the surface, and it has no ordinary hydrogen bond.", "energy_from_the_same_zero_eV": -0.63}, {"binding": "2 of its C are each bonded to 1 Cu of the surface; 1 of its F is bonded to 1 Cu of the surface.", "closest_bonds": ["adsorbate C (which had bonds to 1 C and 2 F) to surface Cu, 1.99 Å", "adsorbate C (which had bonds to 2 C and 1 F) to surface Cu, 2.02 Å"], "energy_from_the_same_zero_eV": -0.47}], "structure": {"about": "In Å, from the slab's nearest atom, with z along the outward normal.", "cell_ang": [[10.07, 0.0, 0.0], [-5.035, 8.721, 0.0], [0.0, 0.0, 27.0]], "adsorbate": ["F -0.36 -0.42 2.78", "C 0.51 0.21 1.95", "F 0.48 1.55 2.31", "C 1.89 -0.33 2.17", "F 1.87 -1.68 2.28", "C 3.09 0.31 2.17", "F 3.11 1.65 2.28", "C 4.47 -0.24 1.94", "F 5.34 0.38 2.79", "F 4.49 -1.58 2.28"], "nearest_atoms_of_the_slab": ["Cu 0.00 0.00 0.00", "Cu 5.02 0.00 0.00", "Cu 2.51 0.00 -0.17", "Cu 1.25 -2.23 -0.20", "Cu 3.78 2.23 -0.19", "Cu 3.78 -2.23 -0.20", "Cu 1.25 2.23 -0.20", "Cu -1.28 2.19 -0.17", "Cu 6.30 -2.19 -0.17", "Cu -1.27 -2.19 -0.16", "Cu 6.29 2.19 -0.16", "Cu -2.52 -0.01 -0.14", "Cu 2.51 -4.38 -0.18", "Cu 2.51 4.38 -0.17", "Cu 5.03 -4.36 -0.18"]}}, "as_the_other_functionals_relaxed_it": {"rev-vdW-DF2": {"lattice_longer_by_percent": 1.3, "binding": "2 of its C are each bonded to 1 Cu of the surface.", "bond_from_its_C_to_Cu_ang": 2.05}, "vdW-DF2": {"lattice_longer_by_percent": 5.4, "binding": "2 of its C are each bonded to 1 Cu of the surface.", "bond_from_its_C_to_Cu_ang": 2.12}}, "orbital_levels_from_the_vacuum_eV": {"about": "An empty level within 1.2 eV of the vacuum is left out.", "r²SCAN+rVV10": {"free_adsorbate": {"highest_filled": -6.39, "lowest_empty": -1.8}}}, "runs_below": "They are those on the slab with its adsorbate, and any that ran out of memory. The references' had like inputs, and are left out with their warnings. The first steps were stopped after six on purpose, which the DFT code can call a failure.", "run_times": ["relaxations with a learned potential, and not DFT (74 atoms): 35 s on one shared H100.", "search for poses with the learned potential PET-MAD-S 1.6.0 and D3 (74 atoms): 1,078 s on 16 vCPUs (AMD EPYC).", "r²SCAN+rVV10 first steps from several poses in the DFT code, 3 runs (74 atoms): 437 to 872 s each on 8 vCPUs (AMD EPYC).", "r²SCAN+rVV10 relaxation, 4 runs (74 atoms): 103 to 636 s each on 8 vCPUs (AMD EPYC).", "r²SCAN+rVV10 single point, 5 runs (74 atoms): 287 to 633 s each on 16 vCPUs (AMD EPYC).", "rev-vdW-DF2 relaxation (74 atoms): 148 s on 8 vCPUs (AMD EPYC).", "rev-vdW-DF2 single point (74 atoms): 101 s on 16 vCPUs (AMD EPYC).", "vdW-DF2 relaxation (74 atoms): 302 s on 8 vCPUs (AMD EPYC).", "vdW-DF2 single point (74 atoms): 110 s on 16 vCPUs (AMD EPYC)."]}